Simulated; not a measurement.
{"formula": "Sr2ZrGeS5", "space_group": "Cmc2_1", "property": "band gap under pressure", "method": {"name": "r²SCAN, from cells of slightly less and more volume with the shape and atoms relaxed, at 0 K", "program": "dft", "known_error": "In our tests of r²SCAN on nine mostly stiff crystals without moments, the gap's dE/d ln V was on average 1.0 eV from the measured one and its dE/dP 7 meV per GPa, though a soft crystal's error per GPa can be many times that."}, "caution": "Some of these results are doubtful; see the notes after them.", "structure": {"cell": {"a": 3.97, "b": 16.966, "c": 13.162}, "sites": [["Sr", "4a", 0, 0.0884, 0], ["Sr", "4a", 0, 0.1331, 0.3453], ["Zr", "4a", 0, 0.221, 0.6163], ["Ge", "4a", 0, 0.446, 0.2066], ["S", "4a", 0, 0.0771, 0.5853], ["S", "4a", 0, 0.2637, 0.9824], ["S", "4a", 0, 0.3057, 0.2443], ["S", "4a", 0, 0.3667, 0.6632], ["S", "4a", 0, 0.4993, 0.8832]], "relaxed_in": "r²SCAN", "starting_structure": "a calculated one from the Alexandria database"}, "values": {"gap_slope_with_pressure_meV_per_GPa": -114, "gap_slope_with_log_volume_eV": 4.81, "least_direct_gap_slope_with_log_volume_eV": 3.9, "hydrostatic_bulk_modulus_GPa": 42.4}, "ground_state": {"method": "r²SCAN", "program": "dft", "energy_above_hull_meV_per_atom": 121, "band_gap_eV": 0.43, "magnetic_order": "none"}, "notes_on_the_results": {"notes": ["With 2% less and more volume (steps of 0.02 in ln V), and the shape and atoms relaxed, the pressure changes by +0.87 and −0.83 GPa, which is a bulk modulus of 42.4 GPa. Each 1% of volume changes a by 0.24%, b by 0.25% and c by 0.51%.", "The r²SCAN gap changes by −101 meV when squeezed and by +91 meV when stretched, so dE/d ln V is 4.81 eV and dE/dP is −113.6 meV per GPa.", "The least direct gap changes by −82 meV when squeezed and by +74 meV when stretched, so its dE/d ln V is 3.90 eV and its dE/dP is −92.1 meV per GPa.", "Its elastic constants didn't settle whether the structure is mechanically stable, and these results are for it with its symmetry kept.", "The remaining notes are on the crystal's structure and ground state.", "In r²SCAN, a gap as narrow as this crystal's is often half the real one, or less."]}, "run_times": {"this_property": ["r²SCAN relaxation in a fixed cell, 8 runs (18 atoms, 120 k-points): from 25 s (3 steps) to 43 s (5 steps) on 16 vCPUs (AMD EPYC), summing to 5.0 min.", "r²SCAN single point with band energies, 3 runs (18 atoms, 81 k-points, bands at 56 k-points): 19 to 21 s each on 16 vCPUs (AMD EPYC), summing to 60 s.", "Together these used 96 vCPU-minutes."]}}